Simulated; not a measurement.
{"formula": "La10Si8O3", "space_group": "P6/mmm", "property": "Bader charges", "method": {"name": "r²SCAN, with Bader's analysis of the density", "program": "our DFT code", "known_error": "In our tests on over 100 crystals, our DFT code's and VASP's mean charges of an element differed by 0.01 e in the median, and by about 0.3 e at most, in perchlorates, where our DFT code's match a calculation with all the electrons."}, "notes": ["Sites are numbered by element in the order of the structure's list, and are given only where an element's atoms differ by 0.05 e or more.", "A Bader charge is not an oxidation state: in a salt it's usually smaller, and in an alloy it also counts how the atoms share the space.", "Our own script averages the atoms' charges, and gives any maximum of the density on a bond between two like atoms of a non-metal or metalloid to those atoms.", "Electrons between the atoms, as in an electride, count as an atom's unless the density has a maximum there."], "values": {"mean_charges_e": {"La": 1.47, "Si": -1.32, "O": -1.41}, "charges_of_unlike_sites_e": {"La1": 1.42, "La2": 1.51, "La3": 1.46, "Si1": -1.94, "Si2": -1.11}, "mean_basin_volumes_Å3": {"La": 22.8, "Si": 27.4, "O": 14.1}}, "structure": {"cell": {"a": 10.981, "c": 4.679}, "sites": [["La", "1a", 0, 0, 0], ["La", "3g", 0.5, 0, 0.5], ["La", "6l", 0.2097, 0.4194, 0], ["Si", "2d", "1/3", "2/3", 0.5], ["Si", "6k", 0.2173, 0, 0.5], ["O", "3f", 0.5, 0, 0]], "relaxed_in": "r²SCAN", "starting_structure": "a measured one from the Crystallography Open Database"}, "ground_state": {"method": "r²SCAN", "program": "our DFT code", "energy_above_hull_meV_per_atom": 8, "magnetic_order": "none"}, "run_times": {"this_property": ["Our DFT code, r²SCAN single point with Bader charges (21 atoms, 275 k-points): 10 s on 16 vCPUs (AMD EPYC)."]}}